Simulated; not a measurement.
{"formula": "MgIr5Al4", "space_group": "P4/mmm", "property": "Mössbauer parameters", "of": {"nucleus": "193Ir"}, "method": {"name": "r²SCAN", "program": "dft", "known_error": "These runs use's own PAW data, which differ from the ground state's."}, "notes": ["Spin–orbit coupling is left out, which can move the gradients at and beside Ir. In our tests it moved some heavy elements' by next to nothing, and Bi's in Bi₂Se₃ by over half."], "values": {"sites": {"Ir1": {"isomer_shift_mm_per_s": -0.52, "quadrupole_splitting_mm_per_s": -0.83, "Vzz_1e21_V_per_m2": -5.38, "asymmetry": 0, "Vzz_axis": "along c"}, "Ir2": {"isomer_shift_mm_per_s": -0.29, "quadrupole_splitting_mm_per_s": 1.44, "Vzz_1e21_V_per_m2": 9.33, "asymmetry": 0, "Vzz_axis": "along c"}, "Ir3": {"isomer_shift_mm_per_s": -0.5, "quadrupole_splitting_mm_per_s": -0.75, "Vzz_1e21_V_per_m2": -4.84, "asymmetry": 0, "Vzz_axis": "along c"}}, "mean_isomer_shift_mm_per_s": -0.42}, "structure": {"cell": {"a": 3.003, "c": 15.118}, "sites": [["Mg", "1a", 0, 0, 0], ["Ir", "1d", 0.5, 0.5, 0.5], ["Ir", "2h", 0.5, 0.5, 0.1086], ["Ir", "2h", 0.5, 0.5, 0.3035], ["Al", "2g", 0, 0, 0.1994], ["Al", "2g", 0, 0, 0.4]], "relaxed_in": "r²SCAN", "starting_structure": "a calculated one from the Alexandria database"}, "ground_state": {"method": "r²SCAN", "program": "dft", "energy_above_hull_meV_per_atom": 16, "magnetic_order": "none"}, "notes_on_the_results": {"notes": ["The parameters are for atoms at rest. Velocities are for the γ ray of 73 keV. The splitting has the sign of eQVzz, for the ground level's tabulated quadrupole moment Q of +751 mb (Stone, IAEA, INDC(NDS)-0833, 2021). A site's number counts its element's sites in the structure's order.", "By Löwdin's projections in the DFT code, Ir1's d orbitals hold 8.19 electrons, and dxy + dx²−y² − (dxz + dyz)/2 − dz² is −0.01, with z along the axis of Vzz; Ir2's d orbitals hold 8.38 electrons, and dxy + dx²−y² − (dxz + dyz)/2 − dz² is −0.02, with z along the axis of Vzz; Ir3's d orbitals hold 8.19 electrons, and dxy + dx²−y² − (dxz + dyz)/2 − dz² is −0.01, with z along the axis of Vzz. These counts move charge from anions to cations, so they compare only between sites with like neighbours, and to about 0.03 electron. A positive imbalance makes Vzz more positive, but uneven p orbitals, which aren't counted, often outweigh it.", "The isomer shift is against Ir metal, from the density at the nucleus by a straight line that is fitted to the measured shifts of 7 sites. So few sites make the known error itself unsure, and five of them are complex ions, which we calculated in salts of our own choice."]}, "run_times": {"this_property": ["r²SCAN single point with electric field gradients (10 atoms, 2,888 k-points): 75 s on 4 vCPUs (Intel Xeon).", "r²SCAN single point with electric field gradients on a coarser k-mesh as a check (10 atoms, 1,350 k-points): 41 s on 4 vCPUs (Intel Xeon).", "r²SCAN single point (10 atoms, 676 k-points): 13 s on 4 vCPUs (AMD EPYC).", "Together these used 8.6 vCPU-minutes."]}}